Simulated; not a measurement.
{"formula": "Ba5Sb3F", "space_group": "I4/mcm", "property": "lattice thermal conductivity", "of": {"temperature_K": 600}, "method": {"name": "the phonons' Boltzmann equation with three-phonon, four-phonon and isotope scattering, and wave-like tunnelling between branches, on forces from r²SCAN+rVV10", "program": "The DFT code, phono3py 4.13 and FourPhonon 1.3, with our own scripts for the force constants", "known_error": "In our tests near 300 K, some in PBEsol, crystals that were too anharmonic for this method or had imaginary modes came out at 0.3 to 4 times the measured value."}, "notes": ["The crystal is taken as perfectly ordered, and any mixing of its elements on one kind of site, as in a solid solution, would usually lower the conductivity, and greatly if their masses differ widely.", "An element's sites are numbered in the order in which the structure lists them.", "Wavevectors q are in the reciprocal axes of the conventional cell.", "The values leave out spin–orbit coupling.", "The remaining notes are on the crystal's structure and ground state.", "Without spin–orbit coupling, a narrow gap in r²SCAN+rVV10 of a compound of Sb, Te, Hg or Tl can be too wide as well as too narrow.", "With spin–orbit coupling a gap in r²SCAN+rVV10 is usually too narrow, so it needn't be nearer the real one than the gap without."], "caution": "Some of these results are doubtful; see the notes after them.", "values": {"conductivity_W_per_m_K": null}, "structure": {"cell": {"a": 9.401, "c": 15.391}, "sites": [["Ba", "4c", 0, 0, 0], ["Ba", "16l", 0.1532, 0.6532, 0.1426], ["Sb", "4a", 0, 0, 0.25], ["Sb", "8h", 0.3488, 0.8488, 0], ["F", "4b", 0, 0.5, 0.25]], "relaxed_in": "r²SCAN+rVV10", "starting_structure": "a guess, made by putting other elements into another crystal's structure, and relaxing or resizing it with learned potentials"}, "ground_state": {"method": "r²SCAN+rVV10", "program": "dft", "energy_above_hull_meV_per_atom": 0, "magnetic_order": "none"}, "notes_on_the_results": {"notes": ["The conductivity isn't settled, since at 600 K the calculated widths of its phonons are on average 13.2% of their frequencies, and we trust this perturbation theory only up to 8%. Without four-phonon scattering, whose calculated rates are unsure once they are so high, the mean width would be 6.5%. The fitted force constants give no imaginary phonon.", "The solution itself came to 0.31 W/(m K), as a mean over directions. That and the figures below may be far off, and count as no values. In our tests, crystals that were too anharmonic mostly came out at 0.4 to 0.9 times their measured conductivities, but CuI at 4 times. The force constants were fitted to the forces in 66 randomly displaced supercells, with Born charges found by perturbation theory with r²SCAN.", "By direction, the solution came to 0.32 W/(m K) in the plane of a and b, and 0.29 along c.", "The heat capacity is 1.09 MJ/(m³ K). In displacements as large as classical thermal motion's, the cubic forces are 29% of the harmonic ones. The strongest bonds set that figure, which says little of a loosely held atom. Over all the modes, most of which carry little heat, the phonons' widths are on average 13.2% of their frequencies, and would be 6.5% without four-phonon scattering. Four-phonon collisions make 29% of the scattering of those that carry the heat.", "Half of the heat is carried by phonons below 30 cm⁻¹, and nine tenths below 99, in a spectrum that reaches 259 and whose widest gap runs from 150 to 213. Half is carried by free paths of over 2.6 nm, in modes that hold 1.2% of the heat capacity. Half is carried by phonons that are faster than 1.5 km/s, and half by those that live longer than 1.7 ps. These medians follow whichever modes still carry the heat, so more scattering can raise them.", "By frequency, in steps of 20 cm⁻¹ from zero, the shares of the heat are 33, 27, 11, 11, 9, 4 and 3%, with 3% above 140. By branch, counted from the lowest at each wavevector, the first 6 carry 14, 19, 19, 8, 1 and 1%, and the other 48 together 38%.", "These are the 8 modes with the largest shares of the heat on this mesh of 490 wavevectors, each with its number of equivalent wavevectors, its frequency, speed and lifetime, and their joint share: branch 2 at q = (1/7, 0, 0), ×4, 11 cm⁻¹, 2.1 km/s, 19 ps, 5.5%; branch 2 at q = (1/7, 0, 1/5), ×8, 14 cm⁻¹, 2.0 km/s, 8.1 ps, 3.4%; branch 3 at q = (1/7, 0, 1/5), ×8, 21 cm⁻¹, 3.0 km/s, 3.4 ps, 3.4%; branch 3 at q = (0, 0, 1/5), ×2, 13 cm⁻¹, 2.9 km/s, 14 ps, 3.3%; branch 1 at q = (1/7, 0, 1/5), ×8, 11 cm⁻¹, 1.6 km/s, 12 ps, 3.2%; branch 3 at q = (1/7, 0, 0), ×4, 16 cm⁻¹, 3.2 km/s, 4.1 ps, 2.8%; branch 1 at q = (1/7, 0, 0), ×4, 10 cm⁻¹, 1.9 km/s, 9.7 ps, 2.2%; branch 2 at q = (1/7, 1/7, 0), ×4, 14 cm⁻¹, 1.9 km/s, 11 ps, 2.1%. The modes nearest Γ also stand for the longer waves that the mesh misses, so their shares, and those of the lowest frequencies, depend on the mesh. The four-phonon rates are sampled at random, so the lifetime and share of a mode that is scattered mostly that way can be far off.", "It would be 28% higher without four-phonon scattering, the same with one isotope of each element, and the same by relaxation times, which treat every collision as resisting the flow. Tunnelling between modes gives 53% of it, or 0.17 W/(m K), which is left out of the shares of the heat above. Our own correction for the longest sound waves, which phono3py's mesh samples poorly, gives 6% of the conductivity. In grains of 100 nm, whose walls scatter every phonon, it is 0.30 W/(m K), or 97% as much. That includes 0.17 W/(m K) of tunnelling, which was calculated again with the walls' scattering added to the modes' widths. Of the heat in those grains, tunnelling aside, half is carried below 33 cm⁻¹ and nine tenths below 101, and the lowest three branches carry 48%. With tunnelling, the conductivity within such a grain is 0.31 W/(m K) along a, 0.31 along b and 0.28 along c. Tunnelling isn't calculated again for the mean values without four-phonon scattering and with one isotope of each element, but is held at 0.17 W/(m K).", "By the fitted force constants, the lowest optical mode at Γ is 29 cm⁻¹, with 100% of its kinetic energy on Ba (68% on Ba1 and 32% on Ba2); and the lowest mode of the waves that double the cell, at the zone-boundary point q = (0, 0, 1), is 4 cm⁻¹, with 97% of its kinetic energy on Ba (49% on Ba1 and 48% on Ba2). Under 40 cm⁻¹ the fit can be off by tens of cm⁻¹, and can hide a weak instability. A mode can be low because its atoms are heavy, so these shares needn't show which atom is held most loosely.", "At 600 K its phonons are strongly damped. Heat then also shifts their frequencies, which is left out, and can change the value by a third or more.", "In its harmonic spectrum, by frozen waves, a mode at Γ or on the zone's boundary is too soft, beside the calculation's noise, to be sure of its frequency or that it's real."]}, "run_times": {"this_property": ["Drawing of randomly displaced supercells: 2 s on 4 vCPUs (AMD EPYC).", "r²SCAN+rVV10 single point, 70 runs: from 12 s (72 atoms, 2 k-points) to 2.1 min (90 atoms, 12 k-points) on 16 vCPUs, summing to 31 min.", "r²SCAN DFPT permittivity and Born charges with their ground state (18 atoms, 32 k-points, further k-points of its own for the field's response): 95 s on 16 vCPUs (AMD EPYC).", "phono3py and FourPhonon, phonon Boltzmann transport with three-phonon scattering and randomly sampled four-phonon processes, after a fit of force constants to given forces (18 atoms, 490 three-phonon q-points): 3.9 min on 16 vCPUs (Intel Xeon).", "Together these used 9.7 vCPU-hours."]}}